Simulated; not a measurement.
{"material": "amorphous SiO₂/largely crystalline HfO₂ with an oxide layer of 75% Dy and 25% Ca", "family": "dipole layers between amorphous silica and largely crystalline hafnia", "design": {"dopant": "Ca", "codopant": "Dy", "share": 75}, "added_cations_1e14_per_cm2": {"Ca": 1.81, "Dy": 5.44}, "method": "Learned potentials made this structure. NEP89 quenched the two films, and PET-MAD relaxed them, and then, with every mass set to 25 u, melted the middle of the stack at 5000 K, held it at 3200 K for 4.5 ps, cooled it to 1400 K in 9 ps and then to 100 K, and relaxed it. r²SCAN in our DFT code at 500 eV (PAW, Γ point, dipole correction) then relaxed it for up to 12 steps, towards 0.12 eV/Å. Atoms tagged 0 stayed where the potentials put them, and those tagged 2 moved as one body. The undoped stacks' and crystalline oxides' values were calculated beforehand in our DFT code, with the same PAW files. A threshold shift is the vacuum step of a blank, which is the same stack with a layer of HfO₂, less this stack's. The learned potential is poor for open 4f shells, so it melted Y in place of Dy, and only the DFT relaxation tells the two apart. There Dy is trivalent, with its 4f electrons held in the core, so their levels are left out of the gap.", "check_against_measurements": "This method missed its check: for six elements, differences between mean shifts were 0.32 V off, where 0.25 was allowed and predicting no change gives 0.44. That supports a large change's direction, and not its size. The other quantities are unchecked. No measured shift was compared for Ca. Measured with Dy alone, in other stacks: about −0.25 V from a 1 nm cap, of which an unknown share reached the interface (Van Elshocht et al., Journal of Vacuum Science and Technology B 27, 209, 2009).", "limits": "There is no silicon channel, gate metal or fixed charge, and the layer was put at the interface by hand. The potentials have no explicit long-range electrostatics. PET-MAD's energies favour large dipoles more than r²SCAN's do, so it probably exaggerates differences between layers. The slab's free faces can set its gap. The melt's height is fixed by an assumed volume for each oxide, which the added thickness mostly repeats.", "note": "This is one small glass. Its step scatters from glass to glass by 0.6 to 1.2 V, depending on the layer, so only the mean of many is a prediction. A state's shares are as our DFT code divides it among the atoms, and another division would give other shares.", "caution": "Some of these results are doubtful; see the notes after them.", "zero_of_the_shifts": "The blank only adds HfO₂ to HfO₂, which should shift nothing, yet its vacuum step lies 0.26 ± 0.05 V from that of the stack with no layer, for an unknown cause. So the zero of these shifts is unsure by about that much, and those from the blank were mostly more negative than the measured ones.", "threshold_shift_of_all_cells_V": {"mean": -0.595, "standard_error": 0.078, "cells": 128, "mean_from_the_stack_with_no_layer": -0.33}, "r2SCAN": {"vacuum_step_hafnia_less_silica_eV": -0.929, "slab_gap_eV": 4.066, "highest_filled_state_shares": {"O": 0.94, "Si": 0.01, "Hf": 0.03, "Ca": 0.0, "Dy": 0.03}, "lowest_empty_state_shares": {"O": 0.39, "Si": 0.0, "Hf": 0.61, "Ca": 0.0, "Dy": 0.0}, "threshold_shift_V": -0.893, "largest_force_left_eV_per_angstrom": 0.109, "dopants": {"Ca": {"effective_coordination_number": 5.79, "oxygen_bond_angstrom": 2.36, "share_of_its_oxygens_on_Si": 0.0, "share_of_its_oxygens_on_Hf": 1.0}, "Dy": {"effective_coordination_number": 5.13, "oxygen_bond_angstrom": 2.264, "share_of_its_oxygens_on_Si": 0.62, "share_of_its_oxygens_on_Hf": 0.5}}, "Si_O_Si_bridges": 40, "oxygens_on_one_Si": 16, "O_O_bonds": 0}, "structure_from_the_learned_potentials": {"cell_angstrom": [10.5, 10.5, 29.0], "elements": "O O Si O O O O O O Si Si Si Si O O Si O Si O O O Si Si O O Si O O Si O O O O Si O Si Si O O Si O O O O O O O O Si O O O Si O O O O Si Si Si Si O Si Si O O O O O Si O O Hf O O Hf O Hf Hf O O O Hf Hf O O Hf O Hf O Hf O O O Hf O Hf O O O O O Hf O O O O O O O O O O O O O O O O Hf O O Hf Hf O O O Hf O O Hf Hf O O O Hf O O Hf Hf O Hf Hf Hf O Ca Dy O O Ca O Dy O O O Dy Dy O Dy O Dy O O", "tags": "1100100101001000111011101110101010011110011010010110010101100001001110102121212121212111222222121111122122221112111121111112112222112222122121221111111111111111111", "positions_angstrom": [[2.624, 4.129, 12.352], [6.526, 7.988, 10.704], [0.344, 5.976, 6.204], [9.718, 9.804, 5.393], [3.237, 3.751, 9.841], [4.152, 6.838, 7.891], [7.251, 0.693, 5.277], [8.071, 3.42, 11.192], [0.529, 8.757, 7.512], [8.643, 9.084, 13.341], [0.458, 9.596, 8.884], [3.5, 6.407, 6.464], [6.67, 2.887, 11.834], [6.832, 5.11, 6.754], [0.654, 3.058, 7.936], [5.507, 4.121, 6.623], [7.14, 10.441, 9.765], [9.689, 6.183, 13.219], [8.152, 5.377, 9.287], [6.113, 8.684, 7.897], [0.966, 2.759, 10.495], [4.804, 4.1, 9.644], [8.355, 4.992, 10.886], [4.323, 5.068, 6.007], [8.877, 7.55, 12.874], [2.835, 8.641, 10.768], [6.335, 3.588, 13.283], [5.189, 3.599, 8.131], [0.236, 2.043, 9.246], [5.562, 2.706, 5.751], [7.102, 5.679, 11.723], [8.28, 10.356, 7.48], [6.529, 1.336, 12.265], [6.818, 10.139, 8.164], [4.544, 0.043, 5.361], [2.448, 3.083, 11.086], [3.135, 3.778, 13.902], [9.778, 9.456, 14.399], [9.578, 9.334, 9.678], [5.759, 1.071, 5.914], [3.595, 9.379, 7.511], [5.067, 6.873, 12.566], [4.014, 2.416, 14.044], [9.48, 6.137, 7.134], [2.945, 1.66, 11.663], [8.721, 3.647, 7.485], [3.735, 7.748, 5.502], [1.666, 9.315, 9.902], [0.486, 8.895, 5.877], [9.335, 1.466, 9.983], [9.683, 5.441, 11.707], [1.92, 6.02, 6.682], [4.563, 8.34, 8.315], [1.676, 3.458, 14.612], [1.916, 9.595, 5.433], [5.132, 5.652, 10.053], [0.292, 7.362, 5.308], [5.875, 6.624, 11.144], [8.708, 0.006, 10.379], [8.717, 0.44, 6.009], [3.476, 9.358, 5.883], [0.119, 4.393, 5.726], [10.071, 3.192, 6.72], [1.537, 2.255, 15.699], [9.642, 1.796, 6.007], [0.574, 0.648, 8.508], [2.434, 7.209, 11.281], [3.362, 9.527, 12.059], [5.564, 3.15, 10.692], [8.234, 5.179, 7.621], [8.718, 5.306, 14.262], [5.866, 0.78, 7.51], [6.618, 5.872, 22.196], [8.301, 5.374, 17.711], [4.869, 6.985, 21.905], [6.537, 6.608, 17.782], [6.616, 4.499, 23.668], [4.706, 4.422, 19.576], [1.37, 3.208, 23.296], [7.063, 9.129, 13.782], [3.12, 4.499, 23.667], [6.593, 0.062, 19.92], [8.369, 8.458, 23.292], [3.188, 0.65, 13.343], [1.371, 9.714, 21.709], [3.197, 0.416, 20.074], [8.506, 4.417, 19.498], [10.365, 3.255, 19.424], [3.118, 5.872, 22.194], [3.118, 9.749, 23.668], [10.119, 0.625, 22.192], [10.119, 4.502, 23.669], [3.119, 2.058, 23.723], [6.619, 7.308, 23.721], [1.367, 9.524, 19.463], [1.37, 4.463, 21.712], [1.366, 4.662, 19.569], [10.029, 5.68, 20.056], [6.572, 2.905, 16.189], [3.114, 8.419, 14.942], [4.862, 5.489, 17.935], [8.367, 4.463, 21.713], [8.369, 3.208, 23.296], [10.198, 8.49, 19.747], [10.119, 2.06, 23.72], [3.118, 7.308, 23.719], [4.869, 1.737, 21.906], [10.119, 7.311, 23.72], [8.302, 2.005, 14.449], [1.296, 5.614, 17.906], [6.372, 6.943, 15.812], [8.367, 9.713, 21.708], [1.173, 8.565, 17.526], [10.079, 0.49, 20.079], [5.213, 8.234, 17.93], [3.046, 8.443, 19.571], [8.368, 6.988, 21.905], [5.251, 2.64, 18.78], [6.643, 5.335, 19.927], [6.403, 1.703, 14.475], [4.707, 0.305, 17.907], [3.919, 5.106, 14.368], [6.617, 1.464, 17.717], [6.618, 0.622, 22.196], [2.882, 3.288, 19.512], [1.394, 0.705, 18.204], [10.118, 9.751, 23.662], [1.37, 8.458, 23.292], [4.868, 9.71, 21.711], [1.37, 1.74, 21.905], [8.462, 9.54, 19.599], [10.027, 1.6, 18.372], [4.87, 4.461, 21.71], [6.62, 2.058, 23.722], [6.619, 9.749, 23.667], [4.869, 8.456, 23.294], [7.8, 7.931, 18.665], [8.368, 1.739, 21.904], [3.118, 0.623, 22.196], [4.746, 9.535, 19.492], [1.368, 6.988, 21.904], [3.301, 1.687, 18.431], [10.118, 5.874, 22.196], [4.87, 3.207, 23.294], [4.215, 8.677, 9.858], [10.015, 7.003, 18.098], [2.8, 6.801, 13.321], [3.135, 5.713, 20.09], [8.556, 10.054, 11.939], [3.067, 6.986, 17.859], [8.177, 2.74, 18.347], [5.436, 9.021, 15.579], [2.778, 2.426, 16.688], [4.945, 0.03, 13.929], [8.503, 0.275, 17.971], [6.304, 5.649, 13.983], [1.112, 9.179, 15.49], [0.07, 2.374, 16.436], [5.941, 9.689, 11.898], [1.749, 0.796, 14.869], [8.701, 3.58, 15.74], [6.486, 0.347, 16.046], [0.65, 6.538, 13.822]]}, "structure_after_r2SCAN": {"cell_angstrom": [10.5, 10.5, 29.0], "elements": "O O Si O O O O O O Si Si Si Si O O Si O Si O O O Si Si O O Si O O Si O O O O Si O Si Si O O Si O O O O O O O O Si O O O Si O O O O Si Si Si Si O Si Si O O O O O Si O O Hf O O Hf O Hf Hf O O O Hf Hf O O Hf O Hf O Hf O O O Hf O Hf O O O O O Hf O O O O O O O O O O O O O O O O Hf O O Hf Hf O O O Hf O O Hf Hf O O O Hf O O Hf Hf O Hf Hf Hf O Ca Dy O O Ca O Dy O O O Dy Dy O Dy O Dy O O", "tags": "1100100101001000111011101110101010011110011010010110010101100001001110102121212121212111222222121111122122221112111121111112112222112222122121221111111111111111111", "positions_angstrom": [[2.658, 4.08, 12.18], [6.564, 7.893, 10.54], [0.344, 5.976, 6.204], [9.718, 9.804, 5.393], [3.146, 3.749, 9.67], [4.152, 6.838, 7.891], [7.251, 0.693, 5.277], [7.97, 3.346, 11.046], [0.529, 8.757, 7.512], [8.582, 8.984, 13.239], [0.458, 9.596, 8.884], [3.5, 6.407, 6.464], [6.593, 2.799, 11.724], [6.832, 5.11, 6.754], [0.654, 3.058, 7.936], [5.507, 4.121, 6.623], [7.128, 10.414, 9.751], [9.658, 6.12, 13.091], [8.119, 5.379, 9.254], [6.113, 8.684, 7.897], [0.89, 2.769, 10.479], [4.72, 4.094, 9.595], [8.313, 4.915, 10.818], [4.323, 5.068, 6.007], [8.868, 7.485, 12.696], [2.777, 8.495, 10.695], [6.361, 3.45, 13.207], [5.189, 3.599, 8.131], [0.198, 2.037, 9.225], [5.562, 2.706, 5.751], [7.057, 5.602, 11.644], [8.28, 10.356, 7.48], [6.415, 1.232, 12.061], [6.818, 10.139, 8.164], [4.544, 0.043, 5.361], [2.42, 3.046, 10.929], [3.11, 3.691, 13.727], [9.677, 9.324, 14.341], [9.58, 9.329, 9.672], [5.759, 1.071, 5.914], [3.595, 9.379, 7.511], [5.047, 6.877, 12.433], [3.972, 2.326, 13.833], [9.48, 6.137, 7.134], [2.945, 1.586, 11.396], [8.721, 3.647, 7.485], [3.735, 7.748, 5.502], [1.667, 9.251, 9.848], [0.486, 8.895, 5.877], [9.298, 1.451, 9.942], [9.658, 5.33, 11.609], [1.92, 6.02, 6.682], [4.563, 8.34, 8.315], [1.611, 3.369, 14.342], [1.916, 9.595, 5.433], [5.073, 5.63, 9.981], [0.292, 7.362, 5.308], [5.871, 6.576, 11.033], [8.692, -0.008, 10.358], [8.717, 0.44, 6.009], [3.476, 9.358, 5.883], [0.119, 4.393, 5.726], [10.071, 3.192, 6.72], [1.413, 2.115, 15.358], [9.642, 1.796, 6.007], [0.574, 0.648, 8.508], [2.434, 7.008, 11.062], [3.102, 9.304, 12.079], [5.406, 3.16, 10.7], [8.234, 5.179, 7.621], [8.688, 5.227, 14.103], [5.866, 0.78, 7.51], [6.487, 5.522, 21.752], [8.174, 4.997, 17.306], [4.738, 6.636, 21.461], [6.424, 6.255, 17.472], [6.486, 4.15, 23.224], [4.559, 4.072, 19.136], [1.24, 2.859, 22.852], [6.992, 8.985, 13.614], [2.989, 4.15, 23.223], [6.465, -0.234, 19.45], [8.239, 8.109, 22.848], [3.134, 0.597, 13.09], [1.241, 9.364, 21.265], [3.023, 0.07, 19.635], [8.41, 4.071, 19.104], [10.271, 2.917, 18.992], [2.987, 5.522, 21.749], [2.988, 9.4, 23.224], [9.988, 0.276, 21.748], [9.988, 4.152, 23.225], [2.988, 1.709, 23.279], [6.488, 6.959, 23.277], [1.232, 9.166, 19.026], [1.24, 4.114, 21.268], [1.256, 4.33, 19.118], [9.918, 5.343, 19.618], [6.51, 2.639, 15.954], [3.093, 8.149, 14.89], [4.738, 5.123, 17.497], [8.236, 4.114, 21.269], [8.239, 2.858, 22.852], [10.07, 8.133, 19.334], [9.988, 1.711, 23.276], [2.987, 6.958, 23.274], [4.738, 1.387, 21.461], [9.988, 6.962, 23.276], [8.247, 1.749, 14.175], [1.168, 5.25, 17.443], [6.313, 6.765, 15.556], [8.237, 9.364, 21.264], [1.037, 8.172, 17.169], [10.008, 0.148, 19.64], [5.108, 7.854, 17.652], [2.904, 8.09, 19.131], [8.238, 6.638, 21.46], [5.088, 2.244, 18.41], [6.513, 5.003, 19.499], [6.355, 1.468, 14.276], [4.52, -0.115, 17.434], [3.879, 5.018, 14.214], [6.536, 1.11, 17.455], [6.488, 0.273, 21.751], [2.75, 2.932, 19.097], [1.27, 0.297, 17.647], [9.988, 9.402, 23.218], [1.239, 8.109, 22.848], [4.738, 9.36, 21.267], [1.24, 1.39, 21.461], [8.366, 9.191, 19.174], [9.931, 1.264, 17.946], [4.739, 4.112, 21.266], [6.489, 1.709, 23.277], [6.489, 9.4, 23.223], [4.739, 8.107, 22.85], [7.698, 7.577, 18.298], [8.238, 1.39, 21.46], [2.988, 0.273, 21.752], [4.582, 9.18, 19.091], [1.238, 6.639, 21.459], [3.182, 1.333, 18.011], [9.987, 5.524, 21.752], [4.739, 2.858, 22.85], [4.216, 8.683, 9.871], [9.886, 6.653, 17.638], [2.768, 6.708, 13.157], [3.013, 5.371, 19.644], [8.527, 10.022, 11.9], [2.938, 6.65, 17.331], [8.067, 2.359, 18.066], [5.285, 8.802, 15.407], [2.642, 2.229, 16.366], [4.837, -0.13, 13.724], [8.445, -0.081, 17.565], [6.215, 5.528, 13.801], [1.082, 9.057, 15.273], [-0.051, 2.192, 16.078], [5.921, 9.554, 11.766], [1.642, 0.686, 14.504], [8.59, 3.388, 15.424], [6.451, 0.077, 15.785], [0.619, 6.511, 13.678]]}, "notes_on_the_results": {"known_limit": "Where our DFT code holds a lanthanide's 4f shell in the core, it uses pslibrary's PAW files with an added f projector. That projector was set by agreement with VASP, so a repeat in VASP isn't wholly independent. "}, "run_times": ["melt and quench of 2 cells with the learned potential PET-MAD, 64 runs (163 atoms): 2,611 to 8,496 s each on 4 vCPUs (AMD EPYC, Intel Xeon).", "r²SCAN relaxation in our DFT code, 128 runs (163 atoms): 133 to 1,072 s each on 16 vCPUs (AMD EPYC, Intel Xeon).", "HSE06 single point in our DFT code, 4 runs (163 atoms): 507 to 1,267 s each on 16 vCPUs (AMD EPYC, Intel Xeon)."]}